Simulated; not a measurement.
{"formula": "La2Pt3AuSb4", "space_group": "P-4m2", "property": "orbital make-up of the electronic states", "method": {"name": "r²SCAN, with Löwdin's projections of the states", "program": "our DFT code", "known_error": "In our tests on 61 crystals, our DFT code and VASP agreed within 0.05 eV on a centre and 1 point on a share nine times in ten, but another choice of orbitals often changes a share by 10 to 60% of itself, and typically moves a centre by 0.1 eV, or by 0.3 for an early metal's d and 0.7 for a metal's p."}, "notes": ["Our DFT code projects the states on free atoms' orbitals, made orthogonal by Löwdin's method, and our own script averages over energy, so counts and shares are approximate.", "A shell's centre is the mean energy of the middle 80% of its filled states, over all its element's atoms, and its marks are the means around their 10% and 90% points. Its count includes its share of the bonds, so a formally empty shell has one too.", "Energies are from the Fermi level, and states are counted down to −12 eV, or −17 for La 5d, Sb 5s and Sb 5p. A shell may have gaps between its marks, so its centre is a mean and needn't be a level. Weight in a distant band can pull a mark far out, and the centre too.", "Densities of states are of both spins, and are converged to about 5%, except beside narrow peaks and in dips. Those at the Fermi level are averaged over about 0.1 eV, so beside a steep edge they take in its tail.", "The rest of the states lies in shells that aren't named, such as most elements' outer s, or in no orbital, as between the atoms. Most metals' empty p shells aren't projected on, so their neighbours' counts and shares take in part of that weight.", "The d shell of La is wide enough to take in part of the neighbours' states, so its weight in the filled states and at the Fermi level can be too high.", "The f shell of La is empty in the free atom, so its count is mixed in from other states, and its weight in the filled states and at the Fermi level depends much on the projection.", "These states are calculated without spin–orbit coupling, which would split Au 5d, Pt 5d and Sb 5p."], "values": {"filled_shells": {"La 5d": {"electrons_per_atom": 2.1, "centre_eV": -2.79, "lower_mark_eV": -8.2, "upper_mark_eV": -0.5}, "La 4f": {"electrons_per_atom": 0.2, "centre_eV": -1.72, "lower_mark_eV": -5.2, "upper_mark_eV": -0.2}, "Pt 5d": {"electrons_per_atom": 9.1, "centre_eV": -3.86, "lower_mark_eV": -5.7, "upper_mark_eV": -1.9}, "Au 5d": {"electrons_per_atom": 9.6, "centre_eV": -5.38, "lower_mark_eV": -6.4, "upper_mark_eV": -3.6}, "Sb 5s": {"electrons_per_atom": 1.6, "centre_eV": -10.17, "lower_mark_eV": -11.8, "upper_mark_eV": -3.3}, "Sb 5p": {"electrons_per_atom": 3.4, "centre_eV": -4.14, "lower_mark_eV": -6.7, "upper_mark_eV": -1.0}}, "states_at_the_fermi_level_per_eV_per_atom": 0.28, "mean_states_per_eV_per_atom_in_ranges_from_the_fermi_level": {"−1.5 to 0 eV": 0.45, "−0.3 to 0 eV": 0.29, "0 to 0.3 eV": 0.27, "0 to 1.5 eV": 0.67}, "shares_at_the_fermi_level_percent": {"Sb 5p": 34, "La 5d": 22, "Pt 5d": 19, "La 4f": 8, "Sb 5s": 4, "Au 5d": 3, "the rest": 11}, "states_at_the_fermi_level_per_eV_per_atom_of_its_element": {"La 5d": 0.31, "La 4f": 0.11, "Pt 5d": 0.17, "Au 5d": 0.071, "Sb 5s": 0.028, "Sb 5p": 0.23}}, "structure": {"cell": {"a": 4.779, "c": 10.272}, "sites": [["La", "2g", 0, 0.5, 0.2415], ["Pt", "1a", 0, 0, 0], ["Pt", "2g", 0, 0.5, 0.6171], ["Au", "1b", 0.5, 0.5, 0], ["Sb", "1c", 0.5, 0.5, 0.5], ["Sb", "1d", 0, 0, 0.5], ["Sb", "2g", 0, 0.5, 0.8705]], "relaxed_in": "r²SCAN", "starting_structure": "a calculated one from the Alexandria database"}, "ground_state": {"method": "r²SCAN", "program": "our DFT code", "energy_above_hull_meV_per_atom": 67, "magnetic_order": "none"}, "notes_on_the_results": {"notes": ["Within 1.5 eV of the Fermi level the density of states, per eV and atom and averaged over about 0.1 eV, is highest (4.58) at the upper end of that range. Within 1.5 eV of the Fermi level it is lowest (0.26) at +0.15 eV."]}, "run_times": {"this_property": ["Our DFT code, r²SCAN single point with density of states (10 atoms, 256 k-points, 1,372-point k-mesh for the density of states): 47 s on 16 vCPUs (AMD EPYC)."]}}